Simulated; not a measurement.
{"material": "amorphous La₀.₉Si₀.₁O₁.₅₅ on Si", "family": "amorphous insulators on silicon, germanium and other cubic channels", "design": {"channel": "Si", "host": "La", "guest": "Si", "share": 0.1, "nitrogen": 0}, "what": "one periodic stack of amorphous La₀.₉Si₀.₁O₁.₅₅ and Si(001), with two interfaces", "formula": "La36O78Si92", "method": "A stack is periodic, with two abrupt interfaces on Si(001), and has no native oxide, interlayer, hydrogen or fixed charge. The insulator has just enough extra anions to take the electrons of the faces' cut bonds. The insulator was melted and quenched between the faces by the learned potential PET-MAD, with every mass set to 25 u, under restraints that keep the channel whole, its back bonds free of anions, the anions apart and the film unpolarised. Then r²SCAN relaxed it for up to about eight steps at one k-point, with the channel's inner planes held, and lined up the two sides by the potentials at their atoms. The insulator's edges are medians over 6 cells of the glass alone, which PET-MAD quenched and r²SCAN relaxed. They are from PBE0 with 1/ε∞ of exact exchange, in one snapshot of PET-MAD's zero-point and 300 K vibrations. The channel's edges are HSE06's at r²SCAN's lattice, with the valence edge raised as spin–orbit coupling raises r²SCAN's. The code is our DFT code, but for the channel's lattice and spin–orbit shift and the glass's ε∞, which are VASP's.", "check_against_measurements": {"summary": "This method failed its check, against internal photoemission from one group on 12 channels and photoemission from seven groups on silicon. Between channels, a change in the insulator's conduction edge over the channel's valence edge was 0.68 eV off (root mean square), where 0.5 was allowed and predicting no change gives 0.70. A change of insulator was 0.69 eV off for electrons, against 0.64, and 0.87 for holes, against 0.92. Without silica, both were about twice as far off as predicting no change. Against internal photoemission, the conduction edges of insulators other than silica lay 0.5 eV too low on silicon, on average, and 0.5 eV too high on germanium. Barriers for holes were 0.7 eV too high on average, and Al₂O₃'s and HfO₂'s on silicon 0.9 to 2.3 eV too high. Nine of the alloy channels weren't compared, SiGe among them. The channel's gap, which the barrier for electrons subtracts, is unchecked, as are the density, the permittivity and the bonds.", "properties": {}}, "caveats": ["The potential feels no long-range field, and it sets where the ions near the interface end up, and so the interface's dipole. Melting eight pairs again in r²SCAN moved their mean barriers by up to 0.7 eV, and the standard errors leave that out.", "A stack has a gap if r²SCAN gives it over 0.3 eV at its one k-point. The others are averaged in, and the mean is unsound if they are the majority.", "By our own rule, a cell is partly crystallised if its cations' strongest Bragg peak is over half a perfect crystal's. Glassy ones have 0.15 to 0.4 of it, and some lie between.", "The hybrid's gaps of these glasses can miss those of real films by about 2 eV either way. Silica's is 9.9 eV against a measured 8.9 (Afanas'ev and Stesmans, 2000)."], "against_photoemission": "This very pair wasn't compared. In the check's AlLaO₃ on Si, the insulator's conduction edge over the channel's valence edge is within 0.1 eV of one group's measured value, and the barrier for holes is 0.36 eV above what follows from that group's gap of the insulator. In the check's LaLuO₃ on Si, the insulator's conduction edge over the channel's valence edge is 0.12 eV below one group's measured value, and the barrier for holes is 0.21 eV above what follows from that group's gap of the insulator. In the check's LaScO₃ on Si, the insulator's conduction edge over the channel's valence edge is 0.18 eV below one group's measured value, and the barrier for holes is within 0.1 eV of what follows from that group's gap of the insulator. This design may miss by another amount.", "this_stack": {"electron_barrier_ev": 2.357, "hole_barrier_ev": 1.968, "r2scan_gap_at_one_k_point_ev": 0.573}, "mean_of_all_stacks": {"electron_barrier_ev": 1.986, "hole_barrier_ev": 2.338, "percent_with_a_gap": 100.0}, "partly_crystallised": false, "strongest_bragg_peak_of_the_cations": 0.415, "mean_atom_of_the_channel_faces": {"bonds_to_insulator_anions": 1.938, "bonds_to_insulator_cations": 0.0, "bonds_along_the_face": 0.0, "share_with_under_four_bonds": 0.062}, "largest_force_left_ev_angstrom": 0.089, "quench_ps": 14.4, "structure_from_learned_potential": {"lattice_angstrom": [[10.88, 0.0, 0.0], [0.0, 10.88, 0.0], [0.0, 0.0, 32.037]], "sites_fractional": [["Si", 0.0306, 0.0221, 0.4278], ["Si", 0.2399, 0.2365, 0.4237], ["Si", 0.0303, 0.5125, 0.425], ["Si", 0.2434, 0.7162, 0.422], ["Si", 0.5213, 0.018, 0.4263], ["Si", 0.73, 0.2252, 0.422], ["Si", 0.526, 0.5106, 0.4234], ["Si", 0.7391, 0.7267, 0.424], ["Si", 0.1296, 0.3719, 0.3809], ["Si", 0.3783, 0.1218, 0.3827], ["Si", 0.1329, 0.8729, 0.3849], ["Si", 0.3815, 0.6135, 0.38], ["Si", 0.6286, 0.3697, 0.3803], ["Si", 0.8796, 0.1176, 0.3837], ["Si", 0.6297, 0.8751, 0.3837], ["Si", 0.8822, 0.6188, 0.3832], ["Si", 0.9974, 0.2486, 0.3402], ["Si", 0.2514, 0.9984, 0.3403], ["Si", 0.0011, 0.7528, 0.3412], ["Si", 0.251, 0.4972, 0.3383], ["Si", 0.4975, 0.2498, 0.3393], ["Si", 0.7522, 0.9981, 0.3401], ["Si", 0.5015, 0.7517, 0.3403], ["Si", 0.7532, 0.4995, 0.3396], ["Si", 0.125, 0.125, 0.2971], ["Si", 0.375, 0.375, 0.2971], ["Si", 0.125, 0.625, 0.2971], ["Si", 0.375, 0.875, 0.2971], ["Si", 0.625, 0.125, 0.2971], ["Si", 0.875, 0.375, 0.2971], ["Si", 0.625, 0.625, 0.2971], ["Si", 0.875, 0.875, 0.2971], ["Si", 0.0, 0.0, 0.2547], ["Si", 0.25, 0.25, 0.2547], ["Si", 0.0, 0.5, 0.2547], ["Si", 0.25, 0.75, 0.2547], ["Si", 0.5, 0.0, 0.2547], ["Si", 0.75, 0.25, 0.2547], ["Si", 0.5, 0.5, 0.2547], ["Si", 0.75, 0.75, 0.2547], ["Si", 0.125, 0.375, 0.2122], ["Si", 0.375, 0.125, 0.2122], ["Si", 0.125, 0.875, 0.2122], ["Si", 0.375, 0.625, 0.2122], ["Si", 0.625, 0.375, 0.2122], ["Si", 0.875, 0.125, 0.2122], ["Si", 0.625, 0.875, 0.2122], ["Si", 0.875, 0.625, 0.2122], ["Si", 0.0, 0.25, 0.1698], ["Si", 0.25, 0.0, 0.1698], ["Si", 0.0, 0.75, 0.1698], ["Si", 0.25, 0.5, 0.1698], ["Si", 0.5, 0.25, 0.1698], ["Si", 0.75, 0.0, 0.1698], ["Si", 0.5, 0.75, 0.1698], ["Si", 0.75, 0.5, 0.1698], ["Si", 0.125, 0.125, 0.1273], ["Si", 0.375, 0.375, 0.1273], ["Si", 0.125, 0.625, 0.1273], ["Si", 0.375, 0.875, 0.1273], ["Si", 0.625, 0.125, 0.1273], ["Si", 0.875, 0.375, 0.1273], ["Si", 0.625, 0.625, 0.1273], ["Si", 0.875, 0.875, 0.1273], ["Si", 0.9997, 1.0, 0.0838], ["Si", 0.251, 0.249, 0.0831], ["Si", 0.0001, 0.4997, 0.0841], ["Si", 0.2508, 0.7501, 0.0862], ["Si", 0.5023, 0.9982, 0.0848], ["Si", 0.7478, 0.2508, 0.0852], ["Si", 0.5008, 0.4983, 0.0835], ["Si", 0.7507, 0.7499, 0.0829], ["Si", 0.1238, 0.3747, 0.0403], ["Si", 0.3793, 0.1207, 0.0415], ["Si", 0.1305, 0.8745, 0.0431], ["Si", 0.3741, 0.6276, 0.0431], ["Si", 0.6227, 0.369, 0.0403], ["Si", 0.8705, 0.1258, 0.0425], ["Si", 0.6258, 0.8769, 0.0398], ["Si", 0.8776, 0.6247, 0.0399], ["Si", 0.9736, 0.266, 0.9997], ["Si", 0.2709, 0.9787, 0.9996], ["Si", 0.0296, 0.7347, 0.9998], ["Si", 0.2344, 0.5225, 0.0003], ["Si", 0.518, 0.2226, 0.9964], ["Si", 0.7332, 0.0237, 0.9973], ["Si", 0.478, 0.7679, 0.9994], ["Si", 0.7658, 0.4769, 0.9994], ["O", 0.3807, 0.7947, 0.5446], ["La", 0.8526, 0.3225, 0.7131], ["O", 0.1282, 0.6243, 0.4347], ["O", 0.8184, 0.1253, 0.5364], ["O", 0.4535, 0.2667, 0.9538], ["O", 0.1774, 0.1478, 0.8796], ["O", 0.6239, 0.1262, 0.438], ["La", 0.7618, 0.748, 0.9415], ["O", 0.8832, 0.6491, 0.8939], ["La", 0.8368, 0.915, 0.5299], ["O", 0.3593, 0.5751, 0.6869], ["O", 0.79, 0.9737, 0.954], ["La", 0.0999, 0.6307, 0.9021], ["O", 0.3881, 0.1923, 0.6851], ["O", 0.129, 0.6252, 0.9833], ["O", 0.5978, 0.5541, 0.8574], ["O", 0.9525, 0.578, 0.5941], ["La", 0.498, 0.4705, 0.917], ["O", 0.9829, 0.9856, 0.5889], ["La", 0.8782, 0.0663, 0.7966], ["Si", 0.3571, 0.8156, 0.5939], ["O", 0.5094, 0.8196, 0.7052], ["O", 0.2625, 0.6983, 0.7613], ["La", 0.5258, 0.2578, 0.6373], ["O", 0.3952, 0.8325, 0.8294], ["La", 0.4824, 0.0368, 0.5402], ["Si", 0.9821, 0.9857, 0.6929], ["O", 0.1781, 0.8277, 0.8842], ["Si", 0.9627, 0.5255, 0.7991], ["O", 0.8643, 0.4525, 0.8284], ["O", 0.9399, 0.1274, 0.6863], ["La", 0.6583, 0.3517, 0.8244], ["O", 0.0143, 0.2127, 0.9545], ["O", 0.992, 0.9795, 0.4743], ["O", 0.6218, 0.3405, 0.6961], ["O", 0.2887, 0.3189, 0.7603], ["O", 0.0519, 0.1983, 0.779], ["O", 0.6654, 0.0824, 0.6334], ["O", 0.1189, 0.973, 0.6707], ["O", 0.4691, 0.9649, 0.4691], ["La", 0.639, 0.3643, 0.5175], ["La", 0.182, 0.8618, 0.5125], ["La", 0.0371, 0.0018, 0.9039], ["O", 0.2943, 0.4685, 0.9585], ["O", 0.3834, 0.3845, 0.8595], ["O", 0.576, 0.6931, 0.7827], ["La", 0.2891, 0.8172, 0.7012], ["O", 0.2999, 0.9724, 0.7525], ["La", 0.1829, 0.8653, 0.8062], ["O", 0.8789, 0.8928, 0.6734], ["O", 0.4085, 0.6999, 0.621], ["O", 0.6715, 0.3092, 0.8942], ["O", 0.987, 0.7925, 0.9558], ["O", 0.3092, 0.7563, 0.4645], ["La", 0.1714, 0.0693, 0.6025], ["La", 0.742, 0.553, 0.6161], ["O", 0.1082, 0.4966, 0.8062], ["O", 0.6694, 0.574, 0.5382], ["La", 0.8899, 0.5911, 0.5213], ["La", 0.7454, 0.7083, 0.8355], ["O", 0.777, 0.7581, 0.4719], ["La", 0.1803, 0.1673, 0.7242], ["O", 0.8631, 0.1445, 0.8734], ["O", 0.2101, 0.8347, 0.5988], ["O", 0.757, 0.876, 0.7791], ["O", 0.6666, 0.8496, 0.8844], ["O", 0.5364, 0.2372, 0.5619], ["O", 0.3455, 0.6313, 0.8888], ["La", 0.1933, 0.3033, 0.8292], ["O", 0.7804, 0.2919, 0.4633], ["La", 0.8491, 0.162, 0.608], ["O", 0.7788, 0.771, 0.6007], ["La", 0.8924, 0.7373, 0.7306], ["O", 0.7381, 0.6505, 0.6831], ["O", 0.528, 0.7156, 0.9553], ["O", 0.8479, 0.364, 0.6388], ["Si", 0.3869, 0.5549, 0.6367], ["O", 0.0933, 0.3519, 0.689], ["O", 0.0058, 0.7665, 0.5354], ["La", 0.9987, 0.7777, 0.6182], ["O", 0.936, 0.5032, 0.7487], ["O", 0.091, 0.4087, 0.8952], ["O", 0.7113, 0.5273, 0.956], ["O", 0.8436, 0.3871, 0.5423], ["O", 0.5245, 0.4425, 0.7731], ["La", 0.3896, 0.8242, 0.9002], ["O", 0.372, 0.8712, 0.9838], ["La", 0.5625, 0.5899, 0.7191], ["La", 0.9619, 0.2515, 0.5069], ["O", 0.8729, 0.3744, 0.9844], ["O", 0.6231, 0.6283, 0.4313], ["O", 0.1262, 0.1386, 0.4376], ["O", 0.0095, 0.9519, 0.8359], ["O", 0.5959, 0.1076, 0.8243], ["La", 0.4118, 0.5861, 0.8195], ["O", 0.6261, 0.1231, 0.9808], ["O", 0.2623, 0.0381, 0.5407], ["O", 0.5227, 0.4931, 0.6313], ["O", 0.7476, 0.24, 0.7675], ["O", 0.4961, 0.4692, 0.4703], ["La", 0.5351, 0.9038, 0.7793], ["O", 0.4321, 0.9359, 0.61], ["O", 0.9877, 0.4601, 0.4699], ["O", 0.9467, 0.6753, 0.8022], ["O", 0.0031, 0.9434, 0.7413], ["O", 0.2773, 0.4833, 0.6144], ["O", 0.0756, 0.6846, 0.6884], ["La", 0.8861, 0.3512, 0.9029], ["La", 0.6468, 0.8764, 0.6463], ["La", 0.0694, 0.4188, 0.6206], ["O", 0.6274, 0.8866, 0.5359], ["La", 0.1735, 0.5138, 0.7296], ["O", 0.2177, 0.0377, 0.9575], ["La", 0.5436, 0.7207, 0.5035], ["La", 0.2303, 0.2604, 0.9358], ["O", 0.0554, 0.2405, 0.5806], ["La", 0.666, 0.0851, 0.891], ["La", 0.497, 0.2506, 0.7453]]}, "structure_after_r2scan": {"lattice_angstrom": [[10.88, 0.0, 0.0], [0.0, 10.88, 0.0], [0.0, 0.0, 32.037]], "sites_fractional": [["Si", 0.0232, 0.024, 0.428], ["Si", 0.2235, 0.2201, 0.4079], ["Si", 0.0259, 0.518, 0.4274], ["Si", 0.2411, 0.72, 0.4241], ["Si", 0.5233, 0.0166, 0.4271], ["Si", 0.7253, 0.2302, 0.4224], ["Si", 0.5217, 0.5113, 0.4231], ["Si", 0.7317, 0.728, 0.4254], ["Si", 0.1229, 0.3833, 0.3798], ["Si", 0.3863, 0.1174, 0.3806], ["Si", 0.1286, 0.8736, 0.3865], ["Si", 0.3788, 0.6183, 0.3811], ["Si", 0.6268, 0.3731, 0.3799], ["Si", 0.8756, 0.1214, 0.3843], ["Si", 0.6282, 0.8749, 0.3836], ["Si", 0.8783, 0.6211, 0.3848], ["Si", 0.996, 0.2475, 0.3399], ["Si", 0.247, 0.9961, 0.3402], ["Si", 0.9999, 0.752, 0.3417], ["Si", 0.2533, 0.501, 0.3379], ["Si", 0.4998, 0.2524, 0.3383], ["Si", 0.7518, 0.9986, 0.3401], ["Si", 0.5006, 0.7517, 0.3402], ["Si", 0.7536, 0.5006, 0.3397], ["Si", 0.125, 0.125, 0.2971], ["Si", 0.375, 0.375, 0.2971], ["Si", 0.125, 0.625, 0.2971], ["Si", 0.375, 0.875, 0.2971], ["Si", 0.625, 0.125, 0.2971], ["Si", 0.875, 0.375, 0.2971], ["Si", 0.625, 0.625, 0.2971], ["Si", 0.875, 0.875, 0.2971], ["Si", 0.0, 0.0, 0.2547], ["Si", 0.25, 0.25, 0.2547], ["Si", 0.0, 0.5, 0.2547], ["Si", 0.25, 0.75, 0.2547], ["Si", 0.5, 0.0, 0.2547], ["Si", 0.75, 0.25, 0.2547], ["Si", 0.5, 0.5, 0.2547], ["Si", 0.75, 0.75, 0.2547], ["Si", 0.125, 0.375, 0.2122], ["Si", 0.375, 0.125, 0.2122], ["Si", 0.125, 0.875, 0.2122], ["Si", 0.375, 0.625, 0.2122], ["Si", 0.625, 0.375, 0.2122], ["Si", 0.875, 0.125, 0.2122], ["Si", 0.625, 0.875, 0.2122], ["Si", 0.875, 0.625, 0.2122], ["Si", 0.0, 0.25, 0.1698], ["Si", 0.25, 0.0, 0.1698], ["Si", 0.0, 0.75, 0.1698], ["Si", 0.25, 0.5, 0.1698], ["Si", 0.5, 0.25, 0.1698], ["Si", 0.75, 0.0, 0.1698], ["Si", 0.5, 0.75, 0.1698], ["Si", 0.75, 0.5, 0.1698], ["Si", 0.125, 0.125, 0.1273], ["Si", 0.375, 0.375, 0.1273], ["Si", 0.125, 0.625, 0.1273], ["Si", 0.375, 0.875, 0.1273], ["Si", 0.625, 0.125, 0.1273], ["Si", 0.875, 0.375, 0.1273], ["Si", 0.625, 0.625, 0.1273], ["Si", 0.875, 0.875, 0.1273], ["Si", 0.9996, 0.0003, 0.0842], ["Si", 0.2498, 0.2503, 0.0839], ["Si", 0.9996, 0.4999, 0.085], ["Si", 0.249, 0.7524, 0.0861], ["Si", 0.5014, 0.9985, 0.0852], ["Si", 0.7482, 0.2507, 0.0857], ["Si", 0.4996, 0.4993, 0.0844], ["Si", 0.7505, 0.7501, 0.0837], ["Si", 0.1226, 0.3757, 0.0415], ["Si", 0.3769, 0.1224, 0.0429], ["Si", 0.1284, 0.8776, 0.0423], ["Si", 0.3722, 0.6275, 0.0441], ["Si", 0.6211, 0.3698, 0.0421], ["Si", 0.8732, 0.1279, 0.0431], ["Si", 0.626, 0.8761, 0.0409], ["Si", 0.8767, 0.6251, 0.0413], ["Si", 0.976, 0.2687, 0.9999], ["Si", 0.2709, 0.9835, 0.9994], ["Si", 0.0261, 0.7346, 0.0004], ["Si", 0.2304, 0.5236, 0.0018], ["Si", 0.5166, 0.2243, 0.9989], ["Si", 0.7339, 0.0254, 0.9996], ["Si", 0.476, 0.7673, 0.001], ["Si", 0.7642, 0.4769, 0.0019], ["O", 0.3681, 0.8069, 0.5477], ["La", 0.8254, 0.3409, 0.7131], ["O", 0.1264, 0.627, 0.4366], ["O", 0.7958, 0.1391, 0.5372], ["O", 0.4534, 0.2678, 0.9563], ["O", 0.1641, 0.1465, 0.8744], ["O", 0.6215, 0.1282, 0.4382], ["La", 0.7546, 0.7501, 0.9427], ["O", 0.8683, 0.6355, 0.8966], ["La", 0.8207, 0.9282, 0.5319], ["O", 0.3358, 0.5966, 0.6902], ["O", 0.7912, 0.9781, 0.9561], ["La", 0.0885, 0.6398, 0.8999], ["O", 0.3581, 0.2248, 0.6822], ["O", 0.1267, 0.6267, 0.9847], ["O", 0.5725, 0.5643, 0.8578], ["O", 0.9272, 0.5955, 0.5955], ["La", 0.4869, 0.4782, 0.9184], ["O", 0.9645, 0.0016, 0.5891], ["La", 0.8543, 0.0814, 0.7994], ["Si", 0.3365, 0.838, 0.5957], ["O", 0.4921, 0.8556, 0.7073], ["O", 0.2384, 0.7321, 0.7644], ["La", 0.507, 0.2846, 0.6375], ["O", 0.3869, 0.8529, 0.8324], ["La", 0.4662, 0.053, 0.5407], ["Si", 0.9626, 0.0056, 0.6934], ["O", 0.163, 0.8424, 0.8849], ["Si", 0.9337, 0.5403, 0.7987], ["O", 0.8384, 0.4605, 0.8272], ["O", 0.9247, 0.1489, 0.6862], ["La", 0.6362, 0.3542, 0.824], ["O", 0.0208, 0.217, 0.9555], ["O", 0.9856, 0.9941, 0.4756], ["O", 0.5903, 0.3762, 0.6982], ["O", 0.26, 0.3393, 0.7614], ["O", 0.0269, 0.214, 0.7801], ["O", 0.6436, 0.1074, 0.6378], ["O", 0.0998, 0.9903, 0.6714], ["O", 0.4652, 0.9664, 0.4693], ["La", 0.6302, 0.3736, 0.5182], ["La", 0.1681, 0.8687, 0.5142], ["La", 0.0209, 0.0172, 0.9056], ["O", 0.2912, 0.4681, 0.9607], ["O", 0.348, 0.3682, 0.873], ["O", 0.557, 0.7091, 0.7831], ["La", 0.2724, 0.8471, 0.7046], ["O", 0.2835, 0.0079, 0.7539], ["La", 0.1699, 0.9056, 0.8096], ["O", 0.8569, 0.9157, 0.674], ["O", 0.3832, 0.7313, 0.6276], ["O", 0.6537, 0.3247, 0.8947], ["O", 0.979, 0.79, 0.9567], ["O", 0.3047, 0.7591, 0.4671], ["La", 0.1555, 0.0842, 0.6021], ["La", 0.7167, 0.5778, 0.6168], ["O", 0.08, 0.5161, 0.8061], ["O", 0.6543, 0.5863, 0.5384], ["La", 0.877, 0.602, 0.5217], ["La", 0.7204, 0.7183, 0.8369], ["O", 0.7661, 0.7682, 0.4729], ["La", 0.1511, 0.1931, 0.7229], ["O", 0.8496, 0.1625, 0.8763], ["O", 0.1882, 0.8533, 0.5972], ["O", 0.7383, 0.892, 0.7806], ["O", 0.6618, 0.8571, 0.8881], ["O", 0.5196, 0.2528, 0.5624], ["O", 0.3248, 0.6431, 0.8891], ["La", 0.1596, 0.3172, 0.8286], ["O", 0.7725, 0.3, 0.4634], ["La", 0.8279, 0.1768, 0.6094], ["O", 0.7593, 0.7919, 0.6021], ["La", 0.8657, 0.7613, 0.7326], ["O", 0.712, 0.6747, 0.6842], ["O", 0.5215, 0.7148, 0.9564], ["O", 0.8132, 0.3792, 0.6386], ["Si", 0.359, 0.5829, 0.6394], ["O", 0.0646, 0.3793, 0.6898], ["O", 0.9898, 0.778, 0.5357], ["La", 0.9788, 0.7948, 0.6204], ["O", 0.9059, 0.5219, 0.7484], ["O", 0.0716, 0.422, 0.8941], ["O", 0.7078, 0.5266, 0.9587], ["O", 0.8353, 0.3988, 0.5425], ["O", 0.4956, 0.4571, 0.7766], ["La", 0.37, 0.8376, 0.9027], ["O", 0.3729, 0.8738, 0.9871], ["La", 0.542, 0.5991, 0.7196], ["La", 0.9496, 0.2574, 0.5094], ["O", 0.8714, 0.3754, 0.9867], ["O", 0.6179, 0.6279, 0.4343], ["O", 0.1279, 0.1398, 0.4356], ["O", 0.983, 0.9603, 0.8382], ["O", 0.5962, 0.1142, 0.8286], ["La", 0.3918, 0.6133, 0.8193], ["O", 0.625, 0.124, 0.9844], ["O", 0.2445, 0.0525, 0.5385], ["O", 0.4931, 0.5199, 0.6316], ["O", 0.7199, 0.25, 0.7653], ["O", 0.4852, 0.4577, 0.4679], ["La", 0.5241, 0.9258, 0.7808], ["O", 0.4043, 0.9641, 0.6103], ["O", 0.9868, 0.4631, 0.472], ["O", 0.9128, 0.6884, 0.8035], ["O", 0.9818, 0.9653, 0.742], ["O", 0.2449, 0.5212, 0.6164], ["O", 0.0487, 0.7064, 0.6905], ["La", 0.8643, 0.3848, 0.9037], ["La", 0.6251, 0.8986, 0.6492], ["La", 0.0436, 0.4362, 0.6208], ["O", 0.6108, 0.9014, 0.538], ["La", 0.1436, 0.5433, 0.7298], ["O", 0.228, 0.0376, 0.9552], ["La", 0.5287, 0.7377, 0.5046], ["La", 0.2372, 0.2675, 0.9285], ["O", 0.0389, 0.2554, 0.5814], ["La", 0.6598, 0.0981, 0.8954], ["La", 0.4614, 0.2721, 0.7439]]}, "definitions": "The barrier for holes is the channel's valence edge less the insulator's, and that for electrons is the insulator's conduction edge less the channel's. By our own rule, the glass's valence edge passes over one filled level for every 20 anions, which in oxides usually puts it 0.2 to 0.7 eV under the highest, and with nitrogen can put it further. Its conduction edge passes over up to as many empty levels that are spread over fewer than ten atoms.", "run_times": ["r²SCAN and HSE06 on the channel's crystal in our DFT code (8 atoms): 26 s on 16 vCPUs (Intel Xeon).", "melt, quench and vibrations of the glass with PET-MAD, 6 runs (97 atoms): 786 to 857 s each on 4 vCPUs (Intel Xeon).", "r²SCAN relaxation of the glass in our DFT code, 6 runs (97 atoms): 129 to 767 s each on 16 vCPUs (AMD EPYC, Intel Xeon).", "levels of the glass in our DFT code, once with HSE06 and twice with dielectric-dependent PBE0, 6 runs (97 atoms): 252 to 488 s each on 16 vCPUs (AMD EPYC, Intel Xeon).", "melt and quench of the insulator on the channel with PET-MAD, 10 runs (206 atoms): 1,014 to 1,780 s each on 16 vCPUs (AMD EPYC).", "r²SCAN relaxation of the stack in our DFT code, 10 runs (206 atoms): 138 to 245 s each on 16 vCPUs (AMD EPYC, Intel Xeon)."]}